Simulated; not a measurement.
{"formula": "C4H6CdClN3O3S", "space_group": "P-1", "property": "surface energy and band edges", "of": {"face": "(1 0 -1)", "termination": "O (out of OH), with H (out of HS) at 0.68 Å, S (out of HS) at 1.43 Å, CO2H at 1.84 Å, H (out of OH) at 2.14 Å and C at 2.28 Å beneath it as cut"}, "method": {"name": "r²SCAN+rVV10 on a slab, with HSE06 for the band edges that are marked so", "program": "dft", "known_error": "In our tests on ten faces, ionisation energies were on average 0.4 eV off in HSE06 and 0.8 in r²SCAN, and up to 1.1 and 1.7 too low (MgO), and seven faces' affinities 0.3 and 0.4 eV off on average, and up to 0.9 and 1.2; the surface energy is untested."}, "notes": ["The band edges are the crystal's own, and leave out the face's states in the gap.", "Layers, chains or molecules can stay where the learned potential left them, with forces under the limit, so the outer atoms' moves are unsure.", "The cut isn't flat, but goes round some atoms.", "The cut breaks no bond between nearest neighbours.", "The slab is bare and stoichiometric. A learned potential (PET-OMat) chose its cut and starting positions, from which r²SCAN+rVV10 relaxed it, with its middle held. A reconstruction may have been missed.", "The remaining notes are on the crystal's structure and ground state.", "The gap in r²SCAN+rVV10 is typically 20 to 30% too narrow, by our tests."], "values": {"surface_energy_J_per_m2": 0.31, "cleavage_energy_meV_per_A2": 38.7, "ionisation_energy_eV": 7.89, "electron_affinity_eV": 2.74, "ionisation_energy_hse06_eV": 8.53, "electron_affinity_hse06_eV": 2.26, "gap_at_face_eV": 4.74, "filled_surface_states_above_valence_top_eV": 0.41, "tensile_surface_stress_averaged_over_directions_N_per_m": 0.1, "outer_atoms_move_out_from_slab_middle_A": {"O": 0.03}}, "structure": {"cell": {"a": 6.118, "b": 7.914, "c": 8.504, "alpha": 94.52, "beta": 102.26, "gamma": 91.86}, "sites": [["Cd", "1a", 0, 0, 0], ["Cd", "1c", 0, 0.5, 0], ["C", "2i", 0.1672, 0.3068, 0.4414], ["C", "2i", 0.2013, 0.1874, 0.5744], ["C", "2i", 0.445, 0.9193, 0.268], ["C", "2i", 0.4558, 0.6468, 0.259], ["O", "2i", 0.1215, 0.8864, 0.7741], ["O", "2i", 0.1366, 0.5764, 0.7774], ["O", "2i", 0.2643, 0.7215, 0.5695], ["N", "2i", 0.2591, 0.8557, 0.1721], ["N", "2i", 0.2659, 0.6829, 0.1667], ["N", "2i", 0.428, 0.2078, 0.6741], ["H", "2i", 0.0836, 0.21, 0.653], ["H", "2i", 0.1791, 0.0553, 0.5246], ["H", "2i", 0.1885, 0.4397, 0.4892], ["H", "2i", 0.28, 0.2844, 0.3589], ["H", "2i", 0.4959, 0.0521, 0.2953], ["H", "2i", 0.4856, 0.4789, 0.724], ["S", "2i", 0.1105, 0.7219, 0.6792], ["Cl", "2i", 0.2836, 0.2585, 0.0346]], "relaxed_in": "r²SCAN+rVV10", "starting_structure": "a measured one from the Crystallography Open Database", "slab": {"atoms": 114, "thickness_A": 16.3, "surface_cell": {"a": 7.91, "b": 9.36, "gamma": 95.3}}}, "ground_state": {"method": "r²SCAN+rVV10", "program": "dft", "energy_above_hull_meV_per_atom": 205, "magnetic_order": "none"}, "run_times": {"this_property": ["The learned potential PET-OMat, first guess at the structure, which DFT may not use (38 atoms): 13 s on 4 vCPUs (Intel Xeon).", "The learned potential PET-OMat, screening and relaxations of candidate slabs, 4 runs: from 2.8 min (at most 128 atoms, 1 face) to 11 min (at most 128 atoms, 13 faces) on 16 vCPUs (AMD EPYC), summing to 24 min.", "r²SCAN+rVV10 relaxation in a fixed cell, 2 runs (6 k-points, cell with vacuum): 28 s (76 atoms, 6 steps) and 1.9 min (114 atoms, 10 steps) on 16 vCPUs.", "r²SCAN+rVV10 relaxation in a fixed cell (76 atoms, 6 k-points, cell with vacuum, 10 steps): 7 s on one H100 GPU.", "r²SCAN+rVV10 single point (114 atoms, 6 k-points, cell with vacuum): 4 s on one H100 GPU.", "r²SCAN+rVV10 single point, 5 runs: from 18 s (38 atoms, 42 k-points) to 2.9 min (76 atoms, 12 k-points, cell with vacuum) on 4 vCPUs, summing to 5.1 min.", "r²SCAN+rVV10 relaxation in a fixed cell, 2 runs (6 k-points, cell with vacuum): 1.7 min (114 atoms, 8 steps) and 4.2 min (190 atoms, 10 steps) on 16 vCPUs (Intel Xeon).", "r²SCAN+rVV10 single point, 5 runs (cell with vacuum): from 19 s (76 atoms, 4 k-points) to 1.8 min (190 atoms, 6 k-points) on 16 vCPUs (Intel Xeon), summing to 4.7 min.", "r²SCAN+rVV10 single point with band energies, 4 runs: from 10 s (38 atoms, 18 k-points, bands at 1 k-point) to 3.4 min (190 atoms, 6 k-points, bands at 17 k-points, cell with vacuum) on 16 vCPUs (Intel Xeon), summing to 5.2 min.", "HSE06 single point with band energies (38 atoms, 18 k-points, bands at 1 k-point): 19 s on 16 vCPUs (AMD EPYC).", "HSE06 single point, 2 runs (cell with vacuum): 1.7 min (76 atoms, 4 k-points) and 2.1 min (114 atoms, 2 k-points) on 16 vCPUs (Intel Xeon).", "Together these used 13 vCPU-hours and 11 s of an H100.", "These runs were for 3 cuts of its faces together."]}}